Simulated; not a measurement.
{"formula": "Sc5Au4Al", "space_group": "P4/mmm", "property": "optical response and colour of a metal", "method": {"name": "r²SCAN", "program": "dft", "known_error": "In our tests on 21 metals, its reflectance near 633 nm missed the measured one by 4 percentage points in the median, but by 19 to 28 in copper, TiN and AuAl₂, and in an earlier test by 38 in VN."}, "notes": ["The spectrum is that of independent particles, without local fields or spin–orbit coupling. The free electrons' damping isn't calculated, but taken as 0.1 eV. The transitions between bands are smeared by 0.1 eV, and their lifetimes, which would smooth peaks and dips, are left out.", "A reflectance is a flat surface's at normal incidence, and the colour is that of its mirror reflection in daylight. They and ε are means over polarisations. The film is free-standing and has that mean ε, and the sunlight is AM1.5G. The sphere is far smaller than the wavelength, and a value for a range is a mean over photon energy.", "r²SCAN puts the filled d bands of Au too high, so any transitions from them begin too low, in a true metal by some tenths of an eV.", "The lowest plasmon is taken as the first energy at which ε₁ rises through zero with an ε₂ under 2, or under 5 if that zero is sharp. The strongest peak of energy loss can lie far higher. Over 8 eV ε₁ often grazes zero, so the plasmon can be many eV wide, and another zero could have counted. Its energy hasn't been tested against measurement."], "values": {"unscreened_plasma_energy_of_free_electrons_eV": 4.5, "least_unscreened_plasma_energy_over_polarisations_eV": 3.54, "polarisation_of_plasmon_and_onset": "across c", "lowest_plasmon_eV": 12.22, "interband_onset_eV": null, "reflectance_percent": {"450 nm": 38, "550 nm": 42, "633 nm": 51, "650 nm": 52}, "permittivity_at_633_nm": {"ε1": -3.1, "ε2": 11}, "interband_ε2": {"0.5 eV": 77, "0.75 eV": 33, "1 eV": 17, "1.25 eV": 15, "1.5 eV": 14, "2 eV": 10, "3 eV": 8.6, "5 eV": 7.2}, "plasmonic_quality_−ε1/ε2_at_633_nm": 0.28, "colour_CIELAB": {"L*": 71, "a*": 6, "b*": 7, "C*": 9}, "sunlight_absorbed_by_an_opaque_piece_percent": 44, "daylight_through_a_10_nm_film_percent": 43, "width_of_hyperbolic_range_eV": 0.0, "absorption_of_a_small_sphere_in_water_um2_per_um3": {"400 to 700 nm": 23, "700 to 1350 nm": 8.4}, "mean_interband_ε2_from_800_to_2500_nm": 26}, "structure": {"cell": {"a": 3.378, "c": 16.998}, "sites": [["Sc", "1a", 0, 0, 0], ["Sc", "2g", 0, 0, 0.2001], ["Sc", "2g", 0, 0, 0.3987], ["Au", "2h", 0.5, 0.5, 0.0986], ["Au", "2h", 0.5, 0.5, 0.3049], ["Al", "1d", 0.5, 0.5, 0.5]], "relaxed_in": "r²SCAN", "starting_structure": "a calculated one from the Alexandria database"}, "ground_state": {"method": "r²SCAN", "program": "dft", "energy_above_hull_meV_per_atom": 27, "magnetic_order": "none"}, "notes_on_the_results": {"notes": ["The free electrons' plasma energy is 4.50 eV (4.9 across c and 3.5 along c). The plasmon is given for light polarised across c, where the crystal conducts best. That polarisation's ε₁ first rises through zero at 2.31 eV, but with an ε₂ of 9.1 that is too damped to count as a plasmon. The lowest zero that is sharp, or has little loss, is the plasmon at 12.22 eV.", "Up to 8 eV, the mean ε₂ of the transitions between bands has a local peak of 14 at 5.7 eV. For light polarised across c, the ε₂ of the transitions between bands is already over 1 at 0.3 eV, the lowest energy that is looked at, so no onset is given. A clear window, in which it stays under 1 just above the plasmon, is looked for only where the plasmon lies under 5 eV.", "Between 0.5 and 5 eV, a small sphere of it in water absorbs with its most prominent peak at 4.66 eV, where its cross-section for each volume is 45 μm² per μm³ and ε is 1.4 + 6.9i for the polarisation that absorbs most. The sphere's plasmon needs ε₁ near −3.5 and a small ε₂.", "From 2.31 eV to 2.38 eV, ε₁ is negative for one polarisation and positive for another. But to count as hyperbolic it has to be larger in size than ε₂ in both, and no such range is 0.05 eV wide. Within that stretch it comes nearest at 2.35 eV, where ε is 0.29 + 9.0i across c and −0.23 + 8.1i along c."]}, "run_times": {"this_property": ["r²SCAN single point with independent-particle optics (10 atoms, 324 k-points, 162-point k-mesh for the optics, 153 bands, k·p interpolation between the k-points): 86 s on 4 vCPUs (AMD EPYC)."]}}